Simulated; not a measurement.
{"subject": "Diffusion of one Co adatom on Cu(100) with Mg in a quarter of its top layer", "series": ["Adatoms on Cu(100) with Mg in a quarter of its top layer, in which the adatom changes", "Co adatoms on Cu(100), with a solute in a quarter of its top layer, in which the solute changes"], "substrate": "The cell has Cu₇₆Mg₄ and one adatom, in 10.07 × 10.07 Å at 90°, and is 22.6 Å high. It was cut from the fcc crystal (a = 3.561 Å in r²SCAN+rVV10), with close-packed rows along x, and its lowest 32 atoms are held. The added element's arrangement is a chosen model, p(2×2), and wasn't compared with others, such as mixed, clustered or misfitted ones. The clean slab was relaxed in each semilocal method, also from one random shake, which found nothing lower by over 0.02 eV. The lowest site's slab was also relaxed without its adatom. That found nothing lower in r²SCAN+rVV10, PBEsol and RPBE. No other reconstruction was tried, whatever the real face does.", "method": {"r²SCAN+rVV10": "Plane-wave PAW in the DFT code, with a cutoff of 510 eV (the middle of a smooth one), 3 × 3 k-points centred on Γ, Gaussian smearing of 0.15 eV extrapolated to zero, and a dipole correction. Spin is collinear, with a free moment. Each site and saddle is converged to 0.03 eV/Å on DFT's own forces, and each saddle's DFT curvature along its path is negative or nearly zero, unless a doubt says otherwise. Forces had an SCF tolerance of 1e-6 eV an atom, which is looser than the default. Each energy had the default, and the program's search for lower electronic states.", "PBEsol": "Converged in the same way at its own lattice constant (+0.1%), with a cutoff of 420 eV. Its points began at r²SCAN+rVV10's, and it had no search of its own for other sites or paths.", "RPBE": "Converged in the same way at its own lattice constant (+3.2%), with a cutoff of 420 eV. Its points began at r²SCAN+rVV10's, and it had no search of its own for other sites or paths.", "search": "The learned potential PET-OMat-S v1.0.0, corrected to this case's 43 r²SCAN+rVV10 points, proposed the structures. From 9 unlike places it found 1 site and traced 2 paths between sites, and 5 exchanges with one surface atom, of which DFT followed the lowest if it came within about 0.6 eV of the hops. Every energy here is DFT's, but which sites a saddle joins, and the stability of each point in other directions, rest on that corrected potential.", "left_out": "The energies have no zero-point or thermal part, and no spin–orbit coupling. The cell is neutral, and the surface has no defects but those named."}, "known_errors": ["No measurement on a strained, capped, alloyed or partly covered metal was compared. Against 87 measured barriers on flat faces, mostly of metals, r²SCAN+rVV10's median error is 26% (0.08 eV), more often too high than too low, which misses our mark of 20%. Between cases that share an adatom or a substrate and differ by over 0.1 eV, it has the right order in 169 of 186 pairs, with a mean error of 47% of the mean difference. The measurements have errors too, and those of different laboratories sometimes differ severalfold. On the 67 that all three have, the median errors are 25% in r²SCAN+rVV10, 26% in PBEsol and 19% in RPBE.", "Against 26 measured adsorption energies of metal atoms, nearly all on metals, r²SCAN+rVV10's median error is 26% (0.53 eV; always guessing the measured median gives 15%), and it binds too strongly in 21. That misses our mark of 10%.", "A harder search from other starts, begun on another potential, was made for 24 random cases of this sort. It changed none of 31 barriers by over 0.03 eV, and 2 more had a value in only one of the searches. Rearranged structures are only met by chance, and it met one over 0.1 eV below the usual search's lowest in 1 of those cases. In one its lowest site was 1.6 eV (20%) higher.", "In 15 random cases on flat metals, two more layers with a finer k-mesh and more vacuum changed barriers by a mean of 0.01 eV (2% of their mean size) and at most 0.03 eV, and adsorption energies by a mean of 0.04 eV (1% or less of their mean size) and at most 0.14 eV. In 1 case the larger cell gave no barrier. In one more the two cells' lowest sites were unlike structures, 2.8 eV apart.", "In 11 random cases on flat metals, a wider cell changed barriers by a mean of 0.01 eV (3% of their mean size) and at most 0.07 eV, and adsorption energies by a mean of 0.04 eV (1% of their mean size) and at most 0.11 eV. In one more the two cells' lowest sites were unlike structures, 1.1 eV apart."], "meanings": "An adsorption energy is from the clean slab and the free atom, and is negative where the atom binds. A barrier for hopping is the highest saddle on the lowest route that was found from the adatom's lowest site to a copy of it, less that site's energy. A structure counts as rearranged, and not as a site, if an atom of the slab has left its place, or if the adatom lies over 2 Å below where it would touch the slab from above (by covalent radii).", "doubts": ["Some of these results are doubtful; see the notes after them."], "energies_eV": {"barrier for hopping, in the easiest direction": {"r²SCAN+rVV10": 0.716, "PBEsol": 0.853, "RPBE": 0.622}, "adsorption energy": {"r²SCAN+rVV10": -3.343, "PBEsol": -3.652, "RPBE": -2.65}, "adsorption energy in the rearranged structure": {"r²SCAN+rVV10": -3.979}}, "not_found": ["r²SCAN+rVV10 has no barrier for exchange with a surface atom, as its search was stopped before it had converged both the site and the saddle."], "agreement_between_methods": ["The barrier for hopping spans 0.231 eV among these 3 methods, or 32% of their mean size.", "The adsorption energy spans 1.002 eV among these 3 methods, or 31% of their mean size.", "They agree on the sign of each energy that more than one of them gives."], "rates_per_second": {"about": "At 25, 100, 250 and 400 °C, for crossing one copy of that saddle from the site that its barrier counts from, by transition-state theory with no tunnelling or recrossing. Every method takes r²SCAN+rVV10's prefactors, which treat the adatom alone, on a held slab, as a quantum harmonic oscillator. The prefactors haven't been checked against measurements, and an error of 0.1 eV in a barrier changes a rate 49-fold at 25 °C and 5.6-fold at 400 °C.", "hopping, in the easiest direction": {"prefactor": "7.0e12, 7.0e12, 6.9e12, 6.9e12 (from vibrations of 3.2, 4.0 and 5.4 THz at the site, and 1.7 and 5.9 THz across the saddle)", "r²SCAN+rVV10": "5.6e0, 1.5e3, 8.8e5, 3.0e7", "PBEsol": "2.7e-2, 2.1e1, 4.2e4, 2.8e6", "RPBE": "2.2e2, 2.8e4, 7.1e6, 1.5e8", "fastest_over_slowest": "8.0e3, 1.3e3, 1.7e2, 54"}}, "routes_in_r²SCAN+rVV10": {"barrier for hopping, in the easiest direction": "Routes of this height span the whole plane. On the corrected potential one of them has 2 moves, of 3.0 and 2.0 Å, and advances by (5.0, 0.0) Å."}, "sites_and_saddles_in_r²SCAN+rVV10": {"lowest site": {"place": "0.4 Å from a fourfold hollow", "nearest_neighbours_A": "1 Cu at 2.34, 1 Cu at 2.42, 1 Cu at 2.43, 1 Mg at 2.65", "height_over_the_clean_slab's_outermost_atom_A": 1.26, "most_displaced_atom_of_the_slab": "Mg, by 0.23 Å", "adatom's_Bader_charge_e": -0.17, "adatom's_Hirshfeld_moment_muB": 2.11, "cell's_moment_muB": 2.1, "change_in_the_work_function_eV": -0.09, "atoms_around_the_adatom_A": "Co 0.00 0.00 0.00; Cu 1.12 -1.09 -1.74; Cu -1.46 -0.88 -1.72; Cu 0.90 1.48 -1.71; Mg -1.66 1.68 -1.20; Cu -0.25 0.28 -3.52; Mg -1.48 -3.38 -1.22; Mg 3.40 1.51 -1.22; Cu 1.02 -3.56 -1.81; Cu 3.58 -0.99 -1.81; Cu -0.24 -2.24 -3.48; Cu 2.26 0.27 -3.48"}, "saddle of the hop": {"energy_over_the_lowest_site_eV": 0.716, "place": "the site atop an atom", "nearest_neighbours_A": "1 Cu at 2.24", "height_over_the_clean_slab's_outermost_atom_A": 1.58, "most_displaced_atom_of_the_slab": "Cu, by 0.12 Å", "adatom's_Bader_charge_e": -0.27, "adatom's_Hirshfeld_moment_muB": 2.12, "cell's_moment_muB": 2.08, "change_in_the_work_function_eV": -0.16, "adatom's_rough_share_of_the_motion_along_the_path": 0.87, "atoms_around_the_adatom_A": "Co 0.00 0.00 0.00; Cu -0.01 0.10 -2.24; Mg 0.00 -2.38 -1.52; Mg 0.00 2.56 -1.51; Cu 2.47 0.12 -1.98; Cu -2.48 0.12 -1.98; Cu 2.51 -2.40 -2.11; Cu -2.52 -2.40 -2.11"}, "end of the exchange": {"nearest_neighbours_A": "1 Cu at 2.43, 2 Cu at 2.48, 1 Cu at 2.52, 1 Cu at 2.53, 1 Cu at 2.54, 1 Mg at 2.58, 1 Cu at 2.59, 1 Mg at 2.66", "height_over_the_clean_slab's_outermost_atom_A": -0.43, "most_displaced_atom_of_the_slab": "Cu, by 2.56 Å, with its neighbours 1 Cu at 2.33, 1 Cu at 2.40, 1 Co at 2.43, 1 Mg at 2.59 Å", "place": "in the place of the atom that it pushed out", "adatom's_Bader_charge_e": -0.27, "adatom's_Hirshfeld_moment_muB": 1.86, "cell's_moment_muB": 1.89, "change_in_the_work_function_eV": -0.03, "atoms_around_the_adatom_A": "Co 0.00 0.00 0.00; Cu 1.48 0.95 1.68; Cu -1.27 1.19 -1.77; Cu 1.23 1.17 -1.82; Cu -2.52 -0.10 -0.01; Cu -1.24 -1.33 -1.76; Cu 1.23 -1.35 -1.77; Mg -0.01 -2.54 0.49; Cu 2.59 -0.19 -0.03; Mg -0.16 2.60 0.54; Cu 2.40 2.37 -0.03; Cu -2.62 2.40 -0.11; Cu -0.02 -0.09 -3.57; Cu -2.52 -2.61 -0.10; Cu 2.49 -2.66 -0.11"}, "rearranged structure": {"energy_over_the_lowest_site_eV": -0.636, "nearest_neighbours_A": "1 Cu at 2.44, 2 Cu at 2.48, 2 Cu at 2.51, 1 Cu at 2.53, 1 Cu at 2.54, 1 Mg at 2.69", "height_over_the_clean_slab's_outermost_atom_A": -0.46, "most_displaced_atom_of_the_slab": "Cu, by 2.51 Å, with its neighbours 1 Cu at 2.43, 1 Co at 2.44, 2 Cu at 2.44, 1 Cu at 2.50, 2 Cu at 2.51, 1 Cu at 2.54, 1 Mg at 2.62 Å", "adatom's_Bader_charge_e": -0.08, "adatom's_Hirshfeld_moment_muB": 1.92, "cell's_moment_muB": 1.88, "change_in_the_work_function_eV": -0.34, "atoms_around_the_adatom_A": "Co 0.00 0.00 0.00; Cu -2.44 -0.01 -0.02; Cu -1.18 -1.26 -1.78; Cu -1.18 1.26 -1.79; Cu 1.33 -1.24 -1.73; Cu 1.33 1.24 -1.73; Cu 0.08 2.53 0.01; Cu 0.08 -2.54 0.00; Mg 2.65 0.01 0.47; Cu -2.43 2.43 -0.02; Cu -2.45 -2.44 -0.03; Cu 0.08 0.00 -3.55; Cu 2.58 -2.51 -0.07; Cu 2.58 2.52 -0.07"}}, "clean_surface": {"work_function_eV": {"r²SCAN+rVV10": 4.05, "PBEsol": 4.03, "RPBE": 3.83}, "top_layer's_d_band_centre_from_the_Fermi_level_eV": {"r²SCAN+rVV10": {"Cu": -2.71}}}, "free_atom": {"moment_muB": {"r²SCAN+rVV10": 3.0, "PBEsol": 3.0, "RPBE": 3.0}}, "notes_on_the_results": {"doubts": ["The search met a structure in which the atom has gone beneath the surface, or displaced or reacted with its atoms, and which is 0.64 eV lower in r²SCAN+rVV10. So any barriers are those of a metastable adatom, and the barrier to that structure, which wasn't calculated, may be lower."]}, "run_times": ["r²SCAN+rVV10 relaxation of a bulk metal in the DFT code (1 atoms): 8 s on 8 vCPUs (AMD EPYC).", "r²SCAN+rVV10 relaxation of a clean slab (80 atoms): 413 s on 16 vCPUs (AMD EPYC).", "search for sites and paths on the learned potential PET-OMat-S v1.0.0 (81 atoms): 488 s on 8 vCPUs (AMD EPYC).", "r²SCAN+rVV10 single points that steer the search in the DFT code, 8 runs (81 atoms): 276 to 1,626 s each on 16 vCPUs (AMD EPYC, AMD EPYC 9755, Intel Xeon).", "search for sites and paths on the learned potential PET-OMat-S v1.0.0, corrected to the DFT points so far, 3 runs (81 atoms): 264 to 357 s each on 8 vCPUs (AMD EPYC).", "r²SCAN+rVV10 points that settle a minimum, and its search for lower states, in the DFT code, 3 runs (81 atoms): 681 to 927 s each on 16 vCPUs (AMD EPYC, Intel Xeon).", "r²SCAN+rVV10 points that settle a saddle, and its search for lower states, in the DFT code (81 atoms): 4,648 s on 16 vCPUs (AMD EPYC).", "r²SCAN+rVV10 points that settle a saddle, and its search for lower states, in the DFT code (81 atoms): 16,392 s on 32 vCPUs (AMD EPYC).", "r²SCAN+rVV10 points that settle a saddle, and its search for lower states, in the DFT code (81 atoms): 1,137 s on one H100.", "r²SCAN+rVV10 single point of a clean slab, with the search for lower states, in the DFT code (80 atoms): 927 s on 16 vCPUs (AMD EPYC 9755).", "r²SCAN+rVV10 states of a free atom in the DFT code (1 atoms): 152 s on 8 vCPUs (AMD EPYC).", "r²SCAN+rVV10 single points for the adatom's vibrations in the DFT code, 2 runs (81 atoms): 51 to 113 s each on one H100.", "PBEsol relaxation of a bulk metal in the DFT code (1 atoms): 7 s on 8 vCPUs (AMD EPYC).", "PBEsol relaxation of a clean slab, 2 runs (80 atoms): 27 to 254 s each on 16 vCPUs (AMD EPYC).", "PBEsol single point of a clean slab, with the search for lower states, in the DFT code (80 atoms): 394 s on 16 vCPUs (AMD EPYC).", "PBEsol states of a free atom in the DFT code (1 atoms): 26 s on 8 vCPUs (AMD EPYC).", "PBEsol points that settle a minimum, and its search for lower states, in the DFT code (81 atoms): 31 s on one H100.", "PBEsol points that settle a saddle, and its search for lower states, in the DFT code (81 atoms): 88 s on one H100.", "RPBE relaxation of a bulk metal in the DFT code (1 atoms): 6 s on 8 vCPUs (AMD EPYC).", "RPBE relaxation of a clean slab, 2 runs (80 atoms): 45 to 400 s each on 16 vCPUs (AMD EPYC).", "RPBE single point of a clean slab, with the search for lower states, in the DFT code (80 atoms): 393 s on 16 vCPUs (AMD EPYC).", "RPBE states of a free atom in the DFT code (1 atoms): 30 s on 8 vCPUs (AMD EPYC).", "RPBE points that settle a minimum, and its search for lower states, in the DFT code (81 atoms): 39 s on one H100.", "RPBE points that settle a saddle, and its search for lower states, in the DFT code (81 atoms): 127 s on one H100.", "r²SCAN+rVV10 relaxation of a clean slab (80 atoms): 21 s on one H100.", "r²SCAN+rVV10 single point of a clean slab, with the search for lower states, in the DFT code (80 atoms): 29 s on one H100.", "PBEsol relaxation of a clean slab (80 atoms): 10 s on one H100.", "PBEsol single point of a clean slab, with the search for lower states, in the DFT code (80 atoms): 19 s on one H100.", "RPBE relaxation of a clean slab (80 atoms): 15 s on one H100.", "RPBE single point of a clean slab, with the search for lower states, in the DFT code (80 atoms): 20 s on one H100."]}